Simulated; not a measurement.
{"formula": "Sc4IrPd2", "space_group": "R-3m", "property": "relaxed structure and formation energy", "method": {"name": "r²SCAN", "program": "dft", "known_error": "On alloys and other crystals with few anions or none in our tests, it missed measured formation enthalpies by 0.05 eV per atom and volumes by 1.5% on average. Its competing phases and elements may have used any of our builds. Put on one zero, their energies agreed within 0.13 meV per atom in nine of ten, but about one magnetic run in fifty ended in another state."}, "notes": ["A learned potential took the relaxation's first steps, and DFT finished it. No distortion of lower symmetry was looked for, except any that an order of spins or orbitals brings, so the crystal may be unstable against one.", "The values with spin–orbit coupling rest on a further run, with no atom moved. All the others leave it out.", "The hull is built from a list of measured and predicted phases of these elements, in the same method. Most of those were relaxed by a learned potential and then loosely by DFT, which in a few left the potential's cell as it was.", "In our tests the cohesive energies of 22 transition metals missed by 0.4 eV per atom on average, and a compound carries its elements' errors in proportion.", "The states at the Fermi level are averaged over about 0.1 eV.", "A label such as Sc1 counts that element's sites, in the structure's order.", "The formation energy is relative to hcp Sc (ferromagnetic in r²SCAN, unlike the real metal; the moments lower that metal by about 40 meV per Sc atom), fcc Ir and fcc Pd (ferromagnetic in r²SCAN, unlike the real metal; the moments lower that metal by about 10 meV per Pd atom).", "Our list of phases has no other structure of this formula, so none was compared."], "structure": {"cell": {"a": 4.572, "c": 22.549}, "sites": [["Sc", "6c", 0, 0, 0.1241], ["Sc", "6c", 0, 0, 0.3752], ["Ir", "3a", 0, 0, 0], ["Pd", "6c", 0, 0, 0.2512]], "relaxed_in": "r²SCAN", "before_relaxation": {"source": "a calculated one from the Alexandria database", "space_group": "R-3m", "cell": {"a": 4.602, "c": 22.558}, "sites": [["Sc", "6c", 0, 0, 0.1242], ["Sc", "6c", 0, 0, 0.3753], ["Ir", "3a", 0, 0, 0], ["Pd", "6c", 0, 0, 0.251]]}}, "values": {"formation_energy_eV_per_atom": -0.842, "energy_above_hull_meV_per_atom": 51, "cohesive_energy_eV_per_atom": 5.33, "band_gap_eV": 0.0, "states_at_fermi_level_per_eV_per_atom": 0.37, "unenhanced_sommerfeld_coefficient_mJ_per_K2_per_mol_of_atoms": 0.88, "density_g_per_cm3": 7.14, "volume_Å3_per_atom": 19.43, "magnetic_order": "none", "formation_energy_with_spin_orbit_eV_per_atom": -0.838, "band_gap_with_spin_orbit_eV": 0.0, "states_at_fermi_level_with_spin_orbit_per_eV_per_atom": 0.38, "dimensions_of_bonding": 3, "is_polar": false, "nearest_neighbours_Å": {"Sc–Pd": 2.79, "Sc–Ir": 2.8}, "neighbours": {"Sc1": "1 Ir at 2.80 Å, 4 Pd (3 at 2.80 and 1 at 2.87 Å) and 6 Sc (3 at 3.23 and 3 at 3.26 Å)", "Sc2": "4 Pd at 2.79 Å, 3 Ir at 2.80 Å and 6 Sc (3 at 3.23 and 3 at 3.24 Å)", "Ir": "8 Sc at 2.80 Å and 6 Pd at 3.22 Å", "Pd": "8 Sc (4 at 2.79, 3 at 2.80 and 1 at 2.87 Å) and 3 Ir at 3.22 Å"}, "lowest_mixture_of_other_formulas": [{"formula": "ScPd", "space_group": "Pm-3m", "share_of_atoms": 0.486, "formation_energy_eV_per_atom": -0.908, "structure_is_from": "the Materials Project"}, {"formula": "Sc4Ir2Pd", "space_group": "R-3m", "share_of_atoms": 0.3, "formation_energy_eV_per_atom": -0.976, "structure_is_from": "Alexandria"}, {"formula": "Sc11Ir4", "space_group": "Fm-3m", "share_of_atoms": 0.214, "formation_energy_eV_per_atom": -0.746, "structure_is_from": "the Materials Project"}], "energy_above_that_mixture_meV_per_atom": 51}, "notes_on_the_results": {"notes": ["No lower state came from starting with parallel spins."]}, "run_times": {"relaxation_and_ground_state": ["The learned potential PET-MAD, first guess at the structure, which DFT may not use (7 atoms): 12 s on 4 vCPUs (AMD EPYC).", "r²SCAN single point, 5 runs (7 atoms): from 9 s (64 k-points, spin-polarised) to 19 s (864 k-points) on 4 vCPUs (AMD EPYC), summing to 64 s.", "r²SCAN relaxation (7 atoms, 256 k-points, 4 steps): 13 s on 4 vCPUs (AMD EPYC).", "r²SCAN single point with band energies (7 atoms, 392 k-points, bands at 154 k-points): 17 s on 4 vCPUs (AMD EPYC).", "r²SCAN single point with density of states (7 atoms, 196 k-points, 1,568-point k-mesh for the density of states): 14 s on 4 vCPUs (AMD EPYC).", "r²SCAN+SOC single point with density of states (7 atoms, 196 k-points, 1,568-point k-mesh for the density of states): 18 s on 16 vCPUs (AMD EPYC).", "Together these used 13 vCPU-minutes."]}}